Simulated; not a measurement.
{"formula": "Ba3FeSbO7", "space_group": "I4mm", "property": "Mössbauer parameters", "of": {"nucleus": "121Sb"}, "method": {"name": "r²SCAN", "program": "dft", "known_error": "In our tests its isomer shifts missed 16 measured ones by 0.5 mm/s on average, and its quadrupole couplings missed 83 measured ones of various elements, three of them Sb's, by 10% in the median."}, "notes": ["Those differ slightly, which adds to the error of any difference between the runs, and can by itself fail a check.", "The parameters are for atoms at rest. Velocities are for the γ ray of 37.13 keV. They are calculated without the U, on the structure and in the magnetic order that r²SCAN+U gave. The coupling is eQVzz, for the ground level's tabulated quadrupole moment Q of −543 mb (Stone, IAEA, INDC(NDS)-0833, 2021).", "The hyperfine field rests on the calculated magnetic order, leaves out its orbital and dipolar parts, and isn't given as a value. At Sb in Pd₂MnSb it was 15% too large (Phys. Rev. C 13, OSTI 7362589).", "The isomer shift is against InSb, from the density at the nucleus by a straight line that is fitted to the measured shifts of 16 sites. In our tests that line put InSb itself at +0.47 mm/s, and not at zero. How well it ranks similar crystals hasn't been tested.", "Spin–orbit coupling is left out, which can move the gradients at and beside Sb. In our tests it moved some heavy elements' by next to nothing, and Bi's in Bi₂Se₃ by over half.", "The gradients are those of the magnetic state, whose order, uneven filling of the orbitals or slight distortion can give a site a gradient or an asymmetry that the structure's symmetry forbids.", "The remaining notes are on the crystal's structure and ground state.", "In our tests on oxides, the gap in r²SCAN with a U missed measured ones by 0.5 eV on average, and was about as often too wide as too narrow.", "r²SCAN+U can choose the wrong magnetic order, or give one to a crystal that really has none."], "values": {"sites": {"Sb": {"isomer_shift_mm_per_s": 7.58, "quadrupole_coupling_mm_per_s": 9.72, "Vzz_1e21_V_per_m2": -22.2, "asymmetry": 0, "Vzz_axis": "along c (towards a neighbouring O)", "contact_hyperfine_field_T": null}}}, "structure": {"cell": {"a": 4.035, "c": 22.275}, "sites": [["Ba", "2a", 0, 0, 0], ["Ba", "2a", 0, 0, 0.1688], ["Ba", "2a", 0, 0, 0.37], ["Fe", "2a", 0, 0, 0.574], ["Sb", "2a", 0, 0, 0.777], ["O", "2a", 0, 0, 0.486], ["O", "2a", 0, 0, 0.6914], ["O", "2a", 0, 0, 0.8661], ["O", "4b", 0, 0.5, 0.0839], ["O", "4b", 0, 0.5, 0.2811]], "relaxed_in": "r²SCAN+U (U = 2.5 eV on Fe)", "starting_structure": "a calculated one, made by putting other elements into a structure from the Materials Project or the Crystallography Open Database and relaxing it with the learned potential PET-OMat"}, "ground_state": {"method": "r²SCAN+U", "program": "dft", "energy_above_hull_meV_per_atom": 2, "magnetic_order": "antiferromagnetic"}, "notes_on_the_results": {"notes": ["At Sb the calculation gives a contact hyperfine field of size 7.6 T.", "By Löwdin's projections, Sb's valence shell holds 0.95 s and 1.78 p electrons, of which the p orbital along the axis of Vzz holds 0.61 electrons, and the two across it 0.58 each on average. These counts move charge from anions to cations, so they compare only between sites with like neighbours, and to about 0.03 electron. In our tests an imbalance of under 0.2 electron followed the gradient poorly. In a few test crystals an s electron was worth about −19 mm/s of shift, and a p electron +1."]}, "run_times": {"this_property": ["r²SCAN single point (24 atoms, 32 k-points, spin-polarised): 28 s on 4 vCPUs (AMD EPYC).", "r²SCAN single point (24 atoms, 100 k-points, spin-polarised): 19 s on 16 vCPUs (AMD EPYC).", "r²SCAN single point with electric field gradients (24 atoms, 100 k-points, spin-polarised): 58 s on 16 vCPUs (AMD EPYC).", "r²SCAN single point (24 atoms, 100 k-points, spin-polarised): 69 s on 16 vCPUs (AMD EPYC).", "Together these used 41 vCPU-minutes."]}}